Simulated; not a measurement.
{"reaction": "Si(vinyl)Cl3 → SiHCl3 + C2H2", "what": "β-Hydride elimination from vinyl in trichloro(vinyl)silane, in the gas", "ligands": {"vinyl": "vinyl"}, "about": "Each species is calculated as one uncharged molecule in vacuum, in its lowest form found, whatever its form in a real solid, liquid or vapour. Molecules are chosen to fill series, and some have never been made.", "series": ["β-Hydride elimination from vinyl in M(vinyl)Cl3, in the gas", "β-Hydride elimination from X in SiCl3X, in the gas", "β-Hydride elimination from vinyl in Si(vinyl)Z3, in the gas"], "method": {"program": "The DFT code, in Gaussian basis sets, with all electrons and scalar relativity (X2C).", "structures": "Shapes, conformers and spins were searched with the learned potential OrbMol-v2. The lowest few of each spin were then relaxed in PBE0-D3(BJ), which also gave the harmonic vibrations. That used x2c-TZVPPall on C and H, and the energies' basis on other atoms.", "energies": "Single points on those structures, each with a search for lower electronic states, in x2c-TZVPPall (quadruple zeta from K on) with added diffuse functions, and with no counterpoise correction. Open shells are unrestricted, and so is a singlet where that lowers it. Each species has the spin that is lowest in ωB97M-V, which is the main method. ωB97M(2) is a double hybrid.", "CCSD(T)": "On restricted Hartree–Fock orbitals, in x2c-TZVPPall, plus MP2's change on going to x2c-QZVPPall with added diffuse functions. Hf to Hg instead have cc-pwCVTZ-PP and cc-pwCVQZ-PP, with core potentials. The valence is correlated, with any shells just under it, and the rest is frozen. It isn't extrapolated to a complete basis.", "thermal_terms": "An ideal gas at 1 bar, of rigid rotors with PBE0-D3(BJ)'s unscaled harmonic vibrations. The entropy of modes under about 100 cm⁻¹ is damped by Grimme's formula. Only one conformer counts, so entropies and free energies of floppy molecules are rough. All the methods share these terms, and the spin–orbit shift.", "charges_and_bond_orders": "Intrinsic charges and spin populations come from the DFT code's own form of intrinsic atomic orbitals, and bond orders are Wiberg–Mayer indices in similar orbitals.", "spin_orbit_coupling": "Only degenerate radicals' first-order lowering is counted, from their PBE0 orbitals, or for a free atom from the DFT code's built-in PBE atom."}, "check_against_measurements": "This kind of step is unchecked, as the check had no such case. On 16 measured enthalpies of reductive elimination (of H2, CH4, SiH4 or a halogen, mostly from groups 13 and 14), ωB97M-V is off by a mean of 11 kJ/mol (3.7%), and passes the marks that were set beforehand.", "check_of_the_search": "Of 139 random reactions that were searched again, with 2.5 times the effort and other random starts, 0 of 263 species and 2 of 32 saddles came out over 4 kJ/mol lower. The largest fall in a barrier was 41 kJ/mol (13%). The reaction enthalpies moved by a mean of 0.1 kJ/mol (0.04%). That leaves out 1 whose repeat hadn't ended.", "products_less_reactants": {"enthalpy_at_298_K_kJ_per_mol": {"ωB97M-V": 192.1, "PBE0-D3(BJ)": 211.9, "r²SCAN-D4": 202.7, "ωB97M(2)": 187.6, "CCSD(T)": 184.4}, "agreement": "The 5 values agree on its sign. They span 27 kJ/mol, or 14% of ωB97M-V's.", "its_parts_kJ_per_mol": {"ωB97M-V electronic energy": 208.3, "spin–orbit shift": 0.0, "PBE0-D3(BJ) zero-point energy": -18.8, "heating to 298 K": 2.6}, "PBE0-D3(BJ)_entropy_at_298_K_J_per_mol_K": 139, "ωB97M-V_Gibbs_energy_at_1_bar_kJ_per_mol": {"298 K": 151, "500 K": 121, "700 K": 92}, "D3(BJ)_dispersion's_part_of_PBE0's_value_kJ_per_mol": 10.8}, "barrier": {"path": "One step, in the reactant's spin, in which a hydrogen moves from the ligand's β carbon to the centre, through a four-membered ring. No other mechanism was searched, and one may be faster.", "search": "It's the lowest found in 16 tries with the learned potential OrbMol-v2, refined in PBE0-D3(BJ). It was followed downhill to both sides in PBE0-D3(BJ) too.", "check_against_measurements": "This reaction counts as unchecked, as the check had too few cases like it. A check on 9 measured activation energies (of β-hydride elimination from alkyls of B, Al and Ga, and of the decay of SiH4, Si2H6 and GeH4) missed its marks, as only 5 gave a saddle in PBE0. With ωB97M-V added for such saddles, 9 of the same cases give one, and ωB97M-V is off by a mean of 10 kJ/mol (6.3%), and most on Si2H6, whose saddle lies under its products. Its changes between like molecules are 83% off, and too few are clear for a verdict.", "from_the_separate_reactants_to_the_saddle_without_tunnelling": {"enthalpy_at_298_K_kJ_per_mol": {"ωB97M-V": 376.1, "PBE0-D3(BJ)": 371.6, "r²SCAN-D4": 365.1, "ωB97M(2)": 383.1, "CCSD(T)": 384.3}, "agreement": "The 5 values agree on its sign. They span 19 kJ/mol, or 5% of ωB97M-V's.", "its_parts_kJ_per_mol": {"ωB97M-V electronic energy": 393.7, "spin–orbit shift": 0.0, "PBE0-D3(BJ) zero-point energy": -17.4, "heating to 298 K": -0.2}, "PBE0-D3(BJ)_entropy_at_298_K_J_per_mol_K": -6, "ωB97M-V_Gibbs_energy_at_1_bar_kJ_per_mol": {"298 K": 378, "500 K": 378, "700 K": 378}, "D3(BJ)_dispersion's_part_of_PBE0's_value_kJ_per_mol": -1.6}, "saddle_in_PBE0-D3(BJ)": {"imaginary_wavenumber_cm⁻¹": 666, "breaking": [{"bond": "C–H", "length_Å": 1.648, "order": 0.22}, {"bond": "Si–C", "length_Å": 2.08, "order": 0.38}], "forming": [{"bond": "Si–H", "length_Å": 1.539, "order": 0.55}], "moving_hydrogen's_intrinsic_charge_e": -0.09, "centre's_intrinsic_charge_e": 1.11, "atoms_Å": "Si 0.000 0.000 0.000; C 0.123 -1.294 1.817; C -1.033 -1.171 1.373; H 1.180 -0.439 0.885; H 0.963 -1.586 2.419; H -2.068 -1.427 1.483; Cl -1.161 1.598 0.582; Cl 1.406 1.080 -1.160; Cl -0.672 -1.258 -1.485"}}, "rates": {"method": "Transition-state theory for this one path, with no tunnelling or recrossing. It's capped where the step or its reverse would outrun the collisions of hard spheres 5 Å across. It's the forward rate alone, in the high-pressure limit, so a small molecule at a reactor's pressure can be far slower, and a surface far faster. The rates aren't checked against measurements, and an error of 10 kJ/mol changes one 8-fold at 300 °C. The methods share their entropies, whose error can be tenfold too, and isn't in the spread.", "200 °C": {"log10_of_the_rate_per_s": {"ωB97M-V": -28.7, "PBE0-D3(BJ)": -28.2, "r²SCAN-D4": -27.5, "ωB97M(2)": -29.5, "CCSD(T)": -29.6}, "spread_across_methods_in_powers_of_ten": 2.1, "in_ωB97M-V": {"set_by": "the saddle", "ΔH_kJ_per_mol": 377, "log10_of_the_prefactor_of_exp(−ΔH/RT)_per_s": 12.9}}, "300 °C": {"log10_of_the_rate_per_s": {"ωB97M-V": -21.4, "PBE0-D3(BJ)": -21.0, "r²SCAN-D4": -20.4, "ωB97M(2)": -22.0, "CCSD(T)": -22.1}, "spread_across_methods_in_powers_of_ten": 1.8, "in_ωB97M-V": {"set_by": "the saddle", "ΔH_kJ_per_mol": 377, "log10_of_the_prefactor_of_exp(−ΔH/RT)_per_s": 13.0}}, "400 °C": {"log10_of_the_rate_per_s": {"ωB97M-V": -16.2, "PBE0-D3(BJ)": -15.8, "r²SCAN-D4": -15.3, "ωB97M(2)": -16.7, "CCSD(T)": -16.8}, "spread_across_methods_in_powers_of_ten": 1.5, "in_ωB97M-V": {"set_by": "the saddle", "ΔH_kJ_per_mol": 377, "log10_of_the_prefactor_of_exp(−ΔH/RT)_per_s": 13.1}}}, "species": [{"species": "Si(vinyl)Cl3", "name": "trichloro(vinyl)silane", "formula": "C2H3Cl3Si", "spin": "singlet", "starts_relaxed": {"by the learned potential": 24, "by DFT, until clearly higher": 1}, "in_PBE0-D3(BJ)": {"bonds_to_the_centre": [{"ligand": "vinyl", "count": 1, "distances_Å": {"Si–C": 1.835}, "bond_order": 0.86, "relaxed_force_constant_N_per_m": 323, "ligand's_intrinsic_charge_e": -0.24}, {"ligand": "Cl", "count": 3, "distances_Å": {"Si–Cl": 2.038}, "bond_order": 0.89, "relaxed_force_constant_N_per_m": 288, "ligand's_intrinsic_charge_e": -0.3}], "angles_degrees": {"C–Si–Cl": [110, 111], "Cl–Si–Cl": [108, 109]}, "centre's_charge_e": {"intrinsic": 1.15, "Bader": 2.92}, "dipole_moment_D": 2.15, "highest_filled_level_eV": -8.65, "orbital_gap_eV": 7.38, "zero_point_energy_kJ_per_mol": 127.2, "entropy_at_298_K_J_per_mol_K": 376, "strongest_harmonic_infrared_bands_[cm⁻¹,km/mol]": [[607, 178], [618, 215], [739, 92], [1021, 40], [1441, 28]], "atoms_Å": "Si 0.000 0.000 0.000; C 1.077 -1.451 2.139; C -0.009 -1.138 1.440; H 2.051 -1.043 1.893; H 1.033 -2.128 2.985; H -0.968 -1.570 1.717; Cl -1.231 1.588 0.344; Cl 1.878 0.697 -0.367; Cl -0.680 -0.960 -1.664"}}, {"species": "SiHCl3", "name": "trichlorosilane (TCS)", "formula": "HCl3Si", "spin": "singlet", "starts_relaxed": {"by the learned potential": 16, "by DFT, until clearly higher": 3}, "in_PBE0-D3(BJ)": {"bonds_to_the_centre": [{"ligand": "H", "count": 1, "distances_Å": {"Si–H": 1.468}, "bond_order": 0.87, "relaxed_force_constant_N_per_m": 304, "ligand's_intrinsic_charge_e": -0.12}, {"ligand": "Cl", "count": 3, "distances_Å": {"Si–Cl": 2.03}, "bond_order": 0.91, "relaxed_force_constant_N_per_m": 300, "ligand's_intrinsic_charge_e": -0.3}], "angles_degrees": {"Cl–Si–Cl": [109, 110], "Cl–Si–H": [109]}, "centre's_charge_e": {"intrinsic": 1.02, "Bader": 2.89}, "dipole_moment_D": 0.8, "highest_filled_level_eV": -9.41, "orbital_gap_eV": 8.99, "zero_point_energy_kJ_per_mol": 37.0, "entropy_at_298_K_J_per_mol_K": 315, "strongest_harmonic_infrared_bands_[cm⁻¹,km/mol]": [[248, 6], [493, 23], [600, 275], [796, 242], [2303, 48]], "atoms_Å": "Si 0.000 0.000 0.000; H 1.067 -0.808 -0.602; Cl 0.618 1.927 0.159; Cl -0.438 -0.725 1.845; Cl -1.654 -0.085 -1.173"}}, {"species": "C2H2", "name": "acetylene", "formula": "C2H2", "smiles": "C#C", "spin": "singlet"}], "run_times": ["search over shapes, conformers and spins, with the learned potential OrbMol-v2, 3 runs (4 to 9 atoms): 14 to 49 s each on 4 vCPUs (AMD EPYC).", "PBE0-D3(BJ) relaxations and vibrations, in the DFT code, 3 runs (4 to 9 atoms): 8 to 110 s each on 4 vCPUs (AMD EPYC).", "single points in four functionals, with PBE0's charges and bond orders, in the DFT code, 4 runs (4 to 9 atoms): 18 to 75 s each on 4 vCPUs (AMD EPYC).", "CCSD(T) in a triple-zeta basis, and MP2 in a quadruple-zeta one, in the DFT code, 2 runs (9 atoms): 36 to 64 s each on 16 vCPUs (AMD EPYC, Intel Xeon).", "CCSD(T) in a triple-zeta basis, and MP2 in a quadruple-zeta one, in the DFT code (5 atoms): 10 s on 8 vCPUs (AMD EPYC).", "CCSD(T) in a triple-zeta basis, and MP2 in a quadruple-zeta one, in the DFT code (4 atoms): 8 s on 4 vCPUs (AMD EPYC).", "search for the saddle point, with the learned potential OrbMol-v2 (9 atoms): 98 s on 4 vCPUs (AMD EPYC).", "PBE0-D3(BJ) saddle search and vibrations, in the DFT code (9 atoms): 409 s on 4 vCPUs (Intel Xeon)."]}